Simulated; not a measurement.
{"formula": "ZnF2", "space_group": "P4_2/mnm", "property": "the elastic constants, and the bulk, shear and Young's moduli", "method": {"name": "small strains, starting from the crystal as relaxed in MS2", "program": "VASP 6.6.1", "run_in": "MS2", "as_run": ["VASP strained the relaxed crystal, in MS2."], "in_general": "The cell is strained slightly along each independent direction, its atoms are relaxed, and the elastic constants are read from the stresses, in the ground state's own method and magnetic order. The moduli are Hill's means for a dense polycrystal at 0 K. They say how a perfect crystal gives at first, and nothing of when it yields or breaks. Our DFT code, VASP or ABINIT gives the forces and stresses, and our own scripts fit the constants to them. Outside our DFT code they also relax the atoms, and they correct VASP's stress for its cutoff."}, "notes": ["VASP strained the relaxed crystal, in MS2."], "structure": {"cell": {"a": 4.7, "c": 3.12}, "sites": [["Zn", "2a", 0, 0, 0], ["F", "4f", 0.3034, 0.3034, 0]], "relaxed_in": "MS2", "starting_structure": "a measured one from the Crystallography Open Database"}, "values": {"bulk_modulus_in_GPa": 115, "shear_modulus_in_GPa": 38, "Young's_modulus_in_GPa": 102}, "notes_on_the_results": {"notes": ["Elastic constants in GPa (atoms relaxed under strains of about 1%, x along a and y in the plane of a and b): C₁₁ = 134, C₁₂ = 96.1, C₁₃ = 98.0, C₃₃ = 204, C₄₄ = 34.8, C₆₆ = 79.8.", "A polycrystal, by Hill's mean: bulk modulus 115 GPa, shear modulus 37.9 GPa, Young's modulus 102 GPa, Poisson's ratio 0.35."]}, "run_times": {"this_calculation": ["The learned potential PET-OMat, finite-difference Hessian to precondition DFT's relaxation, 4 runs (6 atoms): 7 s each on 4 vCPUs (AMD EPYC), summing to 28 s.", "VASP, MS2 relaxation in a fixed cell for the elastic constants, 4 runs (6 atoms, 250 k-points, 3 steps): 2.4 to 4.1 min each on 16 vCPUs (AMD EPYC), summing to 12 min.", "Together these used 3.3 vCPU-hours."]}}